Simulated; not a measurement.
{"formula": "UCu4Au", "space_group": "F-43m", "property": "magnetic ground state among collinear orders", "method": {"name": "r²SCAN", "program": "dft", "known_error": "On compounds of Ce, Yb and the actinides in our tests, it told rightly whether a magnet has a net moment or is an antiferromagnet in 29 of 41, and gave moments to 30 of 43 that have no magnetic order."}, "notes": ["The moments are spins alone, and a site's is that within a sphere whose radius is about 0.4 of its atom's shortest bond.", "The values with spin–orbit coupling rest on a further run, with no atom moved and the spins started along c. All the others leave it out.", "A partly filled 5f shell has several states in r²SCAN, and a calculation can end in one that is up to 0.1 eV per atom above the lowest, with another gap and another ranking of the magnetic orders. In our tests, r²SCAN's volumes for metals with moments on uranium ran from 4% too small to 7% too large.", "The moments on uranium are the spins alone, without the orbital moment, which opposes the spin and is usually as large or larger. The real moments on uranium, and their order, may be quite different, and in many such metals they vanish.", "The fillings of the 5f orbitals in these states weren't compared, so some of the difference between them may not be a coupling of the spins.", "DFT can miss strong correlation in the 5f bands of uranium, so the real states at the Fermi level may be quite different.", "r²SCAN can give a metal moments that are too large, or that the real one lacks, and can choose the wrong order."], "caution": "Some of these results are doubtful; see the notes after them.", "values": {"magnetic_order": "antiferromagnetic", "kind_of_order_is_decided_in_this_method": true, "net_moment_μB_per_formula_unit": 0.0, "site_moments_μB": {"U": [2.25, -2.25]}, "with_spin_orbit": {"sizes_of_spin_moments_μB": {"U": 2.0}}, "without_it_on_the_same_k_points": {"sizes_of_spin_moments_μB": {"U": 2.24}}, "list_of_orders_from_another_structure_or_filling": [{"order": "the ground state's order (spins opposed in half of the U–U pairs at 5.03 Å and all at 7.11 Å)", "energy_meV_per_magnetic_atom": -215}, {"order": "spins opposed in 2/3 of the U–U pairs at 5.03 Å and none at 7.11 Å", "energy_meV_per_magnetic_atom": -203}, {"order": "spins opposed in 2/3 of the U–U pairs at 5.03 Å and 1/3 at 7.11 Å", "energy_meV_per_magnetic_atom": -157}, {"order": "parallel spins", "energy_meV_per_magnetic_atom": 0}]}, "structure": {"cell": {"a": 7.128}, "sites": [["U", "4a", 0, 0, 0], ["Cu", "16e", 0.6237, 0.6237, 0.6237], ["Au", "4c", 0.25, 0.25, 0.25]], "relaxed_in": "r²SCAN", "starting_structure": "a calculated one from the Materials Project"}, "ground_state": {"method": "r²SCAN", "program": "dft", "energy_above_hull_meV_per_atom": 0}, "notes_on_the_results": {"notes": ["By their coarse meshes of k-points, the list's energies can be several meV off.", "Spins are opposed in half of the U–U pairs at 5.04 Å and in all at 7.13 Å. The spins form alternating (111) layers, 4.1 Å apart.", "This is the lowest state found from five collinear starts. The list's distances and energies, per U, are from rougher runs with fewer k-points, on the structure to which parallel spins first relaxed. With the two compared states relaxed and with the full k-points, this state lies 52 meV per U below parallel spins. The list leaves out the state without moments, which lies at +686.", "Parallel spins gain 175 meV per U by a distortion that changes the crystal's symmetry, to which an opposed order led, and the comparison allows for that. Much of that gain may come from another filling of the f orbitals, and not from the atoms' moves.", "In its magnetic order, a distortion strains the crystal by up to 0.7% and shifts atoms by up to 0.02 Å, which is averaged out in the structure that is given.", "The list is from before parallel spins gained 175 meV per U, so its differences hold much of that gain, and aren't couplings of the spins."]}}